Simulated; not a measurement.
{"formula": "Ru5Si3", "space_group": "Pbam", "property": "lattice thermal conductivity", "of": {"temperature_K": 600}, "method": {"name": "the phonons' Boltzmann equation with three-phonon, four-phonon and isotope scattering but none by electrons, and wave-like tunnelling between branches, on forces from r²SCAN", "program": "The DFT code, phono3py 4.13 and FourPhonon 1.3, with our own scripts for the force constants", "known_error": "In our test on six metals, against the lattice's part in published calculations that have the electrons' scattering, three came within 15% and three were about 2 to 4 times too high, and four carbides and nitrides that we checked for their high values were 4 to 9 times too high."}, "notes": ["The conductivity is a mean over directions, for the perfect lattice as it is at 0 K, whether or not that survives to this temperature.", "The force constants were fitted to the forces in 86 randomly displaced supercells, without the long-range forces of Born charges, which need a gap.", "In r²SCAN the crystal has no gap, or one of under 0.1 eV. Heat that electrons carry, which is most of a good metal's, is left out, and so is their scattering of phonons. In our test, InAs, InSb and black phosphorus, whose calculated gaps are under 0.1 eV, came within 13% of their measured conductivities. Cu, TiC and θ-TaN came within 15% of the lattice's part in published calculations that have that scattering, but W was 4 times as high. Al was about 2 to 3.5 times as high as published even without it. TiN, HfN, TaC and NbC, which were checked for their high values, were 4 to 9 times as high as published lattice parts.", "The strongest bonds set the cubic forces' share, which says little of a loosely held atom.", "The carriers' medians are weighted by the heat that each mode carries, and that of the free path needn't be the product of the other two. These medians follow whichever modes still carry the heat, so more scattering can raise them.", "Branches are counted from the lowest at each wavevector.", "The phonons' mesh has 495 wavevectors, and a listed mode's share of the heat is that of all its equivalent wavevectors together. The modes nearest Γ also stand for the longer waves that the mesh misses, so their shares, and those of the lowest frequencies, depend on the mesh.", "Tunnelling between branches is in the conductivity, and is left out of the shares of the heat and of the medians. Tunnelling isn't calculated again for any figure in grains, with one isotope or without four-phonon scattering.", "The grains' walls are taken to scatter every phonon.", "The heat capacity and the diffusivity too are the vibrations' alone.", "The supercells' electrons are smeared by 0.2 eV, which weakens any anomaly that comes from the Fermi surface.", "Wavevectors q are in the reciprocal axes of the conventional cell."], "caution": "Some of these results are doubtful; see the notes after them.", "values": {"conductivity_W_per_m_K": 2.1, "conductivity_by_axis_W_per_m_K": {"a": 1.8, "b": 2.0, "c": 2.4}, "isotopically_pure_conductivity_W_per_m_K": 2.1, "conductivity_in_100_nm_grains_W_per_m_K": 1.8, "lattice_thermal_diffusivity_mm2_per_s": 0.66, "isochoric_heat_capacity_MJ_per_m3_K": 3.13, "heat_carriers": {"median_free_path_nm": 13, "median_speed_km_per_s": 3.3, "median_lifetime_ps": 3.5, "percent_of_heat_capacity_that_carries_half_the_heat": 0.4}, "frequency_below_which_heat_is_carried_cm-1": {"50%": 68, "90%": 181}, "percent_of_heat_by_frequency_cm-1": {"0 to 50": 30, "50 to 75": 33, "75 to 100": 9, "100 to 125": 6, "125 to 150": 5, "150 to 175": 5, "175 to 200": 4, "200 to 225": 4, "over 225": 3}, "percent_of_heat_by_branch": {"1": 15, "2": 28, "3": 25, "4": 3, "5": 4, "6": 2, "7 to 48": 22}, "modes_that_carry_the_most_heat": [{"branch": 3, "at": "q = (0, 0, 1/11)", "equivalent_wavevectors": 2, "frequency_cm-1": 52, "speed_km_per_s": 6.7, "lifetime_ps": 12, "percent_of_heat": 5.6}, {"branch": 3, "at": "q = (1/9, 0, 1/11)", "equivalent_wavevectors": 4, "frequency_cm-1": 71, "speed_km_per_s": 6.5, "lifetime_ps": 6.7, "percent_of_heat": 4.8}, {"branch": 3, "at": "q = (0, 1/5, 1/11)", "equivalent_wavevectors": 4, "frequency_cm-1": 70, "speed_km_per_s": 6.4, "lifetime_ps": 6.4, "percent_of_heat": 4.4}, {"branch": 3, "at": "q = (0, 1/5, 0)", "equivalent_wavevectors": 2, "frequency_cm-1": 46, "speed_km_per_s": 6.5, "lifetime_ps": 7.5, "percent_of_heat": 2.9}, {"branch": 2, "at": "q = (1/9, 0, 0)", "equivalent_wavevectors": 2, "frequency_cm-1": 28, "speed_km_per_s": 3.9, "lifetime_ps": 18, "percent_of_heat": 2.7}, {"branch": 2, "at": "q = (0, 0, 1/11)", "equivalent_wavevectors": 2, "frequency_cm-1": 30, "speed_km_per_s": 3.8, "lifetime_ps": 16, "percent_of_heat": 2.6}, {"branch": 2, "at": "q = (1/9, 1/5, 0)", "equivalent_wavevectors": 4, "frequency_cm-1": 38, "speed_km_per_s": 3.7, "lifetime_ps": 11, "percent_of_heat": 2.5}, {"branch": 2, "at": "q = (0, 1/5, 0)", "equivalent_wavevectors": 2, "frequency_cm-1": 26, "speed_km_per_s": 3.8, "lifetime_ps": 18, "percent_of_heat": 2.4}], "heat_capacity_weighted_anharmonic_linewidth_percent_of_frequency": 6.8, "cubic_forces_at_classical_thermal_displacements_percent_of_harmonic": 22, "four_phonon_percent_of_heat_carrying_phonons_scattering": 12, "tunnelling_percent_of_conductivity": 27}, "structure": {"cell": {"a": 5.234, "b": 9.784, "c": 4.018}, "sites": [["Ru", "2a", 0, 0, 0], ["Ru", "4g", 0.1579, 0.2731, 0], ["Ru", "4h", 0.1654, 0.6094, 0.5], ["Si", "2c", 0, 0.5, 0], ["Si", "4h", 0.1302, 0.8636, 0.5]], "relaxed_in": "r²SCAN", "starting_structure": "a calculated one from the Materials Project"}, "ground_state": {"method": "r²SCAN", "program": "dft", "energy_above_hull_meV_per_atom": 38, "magnetic_order": "none"}, "notes_on_the_results": {"notes": ["The conductivity would be 10% higher without four-phonon scattering, and unchanged in the relaxation-time approximation.", "Our own correction for the longest sound waves, which phono3py's mesh samples poorly, gives 13% of the conductivity.", "At 600 K its phonons are strongly damped. Heat then also shifts their frequencies, which is left out, and can change the value by a third or more.", "A separate calculation of its harmonic spectrum, by frozen waves, found no imaginary mode at its own wavevectors.", "The remaining notes are on the crystal's structure and ground state.", "Learned potentials relaxed some other structures of this formula and put them higher, and DFT didn't calculate them, so one may still be lower."]}, "run_times": {"this_property": ["Drawing of randomly displaced supercells: 2 s on 4 vCPUs (AMD EPYC).", "r²SCAN single point, 90 runs: from 28 s (48 atoms, 36 k-points) to 97 s (80 atoms, 36 k-points) on 16 vCPUs (AMD EPYC), summing to 85 min.", "phono3py and FourPhonon, phonon Boltzmann transport with three-phonon scattering and randomly sampled four-phonon processes, after a fit of force constants to given forces (16 atoms, 495 three-phonon q-points): 2.9 min on 16 vCPUs (Intel Xeon).", "Together these used 23 vCPU-hours."]}}